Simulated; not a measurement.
{"formula": "Yb4Ge3O9F6", "space_group": "Cmcm", "property": "refractive index and optical absorption", "method": {"name": "r²SCAN by independent particles, moved to HSE06's gap, without excitons, local fields, phonons or spin–orbit coupling", "program": "dft", "known_error": "We have no test on compounds of ytterbium, and in our tests on 54 other crystals with direct gaps over 1.2 eV, it missed the refractive index measured below the gap by 3% on average."}, "notes": ["Spin–orbit coupling, which is left out, splits a partly filled f shell, and may change the gap and this spectrum markedly.", "The onsets share the error of HSE06's gap. We have no test on such magnets, and in our tests on 44 magnetic insulators of 3d metals HSE06 missed the measured gap by 0.7 eV on average.", "Coordinates of k are in the reciprocal axes of the conventional cell.", "The remaining notes are on the crystal's structure and ground state.", "r²SCAN binds trivalent Yb too weakly, by about 0.6 eV for each Yb atom beyond its usual error, and divalent YbCl₂ by 0.4, in our tests against measurement. It also puts Yb's filled 4f levels too high, which narrows the gap of a compound of divalent Yb or closes it.", "Beside the open 4f shell of trivalent Ce, Eu or Yb, the gap in r²SCAN usually opens at the 4f levels, and was 4 to 8 times too narrow in our tests on five oxides.", "With spin–orbit coupling a gap in r²SCAN is usually too narrow, so it needn't be nearer the real one than the gap without.", "r²SCAN can choose the wrong magnetic order, or give one to a crystal that really has none."], "caution": "Some of these results are doubtful; see the notes after them.", "structure": {"cell": {"a": 14.775, "b": 10.664, "c": 7.008}, "sites": [["Yb", "8g", 0.1282, 0.2079, 0.25], ["Yb", "8g", 0.1454, 0.562, 0.25], ["Ge", "4a", 0, 0, 0], ["Ge", "8g", 0.1565, 0.8812, 0.25], ["O", "4c", 0, 0.0576, 0.25], ["O", "8g", 0.2109, 0.025, 0.25], ["O", "8g", 0.2203, 0.7451, 0.25], ["O", "16h", 0.0892, 0.1259, 0.5418], ["F", "4c", 0, 0.3054, 0.25], ["F", "4c", 0, 0.5919, 0.25], ["F", "16h", 0.1422, 0.3879, 0.0615]], "relaxed_in": "r²SCAN", "starting_structure": "a calculated one from the Materials Project"}, "values": {"refractive_index_at_long_wavelengths": 1.66, "electronic_permittivity": 2.76, "refractive_index_at_589_nm": 1.67, "refractive_index_at_589_nm_by_polarisation": {"along a": 1.69, "along b": 1.68, "along c": 1.65}, "birefringence_at_long_wavelengths": 0.041, "birefringence_at_589_nm": 0.044, "abbe_number": 70, "onset_of_direct_absorption_at_1_per_μm_eV": 4.62, "onset_above_band_gap_eV": 0.03, "onset_of_direct_absorption_at_10_per_μm_eV": 9.37, "direct_absorption_at_589_nm_per_μm": 0, "efficiency_of_an_ideal_solar_cell_0.5_μm_thick_by_direct_absorption_percent": 0.0}, "ground_state": {"method": "r²SCAN", "program": "dft", "energy_above_hull_meV_per_atom": 0, "magnetic_order": "ferromagnetic", "kind_of_order_is_decided_in_this_method": false}, "notes_on_the_results": {"notes": ["The shift to HSE06's gap, of 3.75 eV, is probably set by d or f levels. It would then be false for the other transitions, and this spectrum far from the real one.", "Every transition is moved up by 3.75 eV, which makes the least direct gap 4.60 eV, as in HSE06. That is also its band gap.", "The transition across r²SCAN's least direct gap, at the zone-boundary point k = (1, 0, 0), is forbidden or nearly so: its Kane energy 2|p|²/m is under 0.01 eV. No transition at that point up to 3.0 eV higher has a mean Kane energy of 1 eV.", "The polarisations' onsets lie close together: their spread, from where one reaches 1 per μm to where all do, is 0.05 eV.", "Up to 12 eV, the mean ε₂, smoothed by 0.1 eV, has peaks of 0.40 at 4.9 eV and 0.34 at 6.5 eV.", "The shift exceeds the gap that it corrects, so the strength of the absorption near the edge is uncertain. Where that absorption is strong, the index is uncertain too, even at long wavelengths. In a magnet one shift for all transitions is crude, and those within an ion's own shell, which colour many such crystals, are missing. r²SCAN misplaces the f levels of Yb, so the transitions from or to them are unreliable.", "The remaining notes are on the crystal's structure and ground state.", "The magnetic order is undecided, since the lowest states are too close to rank with confidence.", "The gap depends on the order: in r²SCAN and on the same k-points, another state, with opposed spins and no net moment, has a gap that is 0.10 eV wider.", "The ground state's band edges weren't searched for again with spin–orbit coupling, so its gap with that may be too wide."]}, "run_times": {"this_property": ["HSE06 single point with band energies (44 atoms, 12 k-points, bands at 7 k-points, spin-polarised): 24 min on 32 vCPUs (AMD EPYC).", "r²SCAN single point with independent-particle optics (44 atoms, 72 k-points, 163 empty bands, k·p interpolation between the k-points, spin-polarised): 43 min on 16 vCPUs (AMD EPYC).", "r²SCAN single point with independent-particle optics (44 atoms, 72 k-points, 1 k-point for the optics, 95 empty bands, spin-polarised): 8.9 min on 32 vCPUs (AMD EPYC).", "r²SCAN single point with independent-particle optics, with its SCF unconverged (44 atoms, 72 k-points, 1 k-point for the optics, 95 empty bands, spin-polarised): 9.0 min on 16 vCPUs (AMD EPYC).", "Together these used 31 vCPU-hours."]}}